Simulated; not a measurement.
{"property": "binding energies and charge levels of a defect pair", "host": "α-Al₂O₃", "formula": "Al2O3", "space_group": "R-3c", "defect": "Cl on a site of O next to an interstitial H", "symbol": "Cl_O–H_i", "method": "The defects' values and the gaps are calculated by DFT, and not measured. The main ones are the hybrid HSE06's, with PBE0's and r²SCAN's beside them where those were obtained. The program is the DFT code, a plane-wave PAW code, at 420 eV, with one mean-value k-point in each supercell. In every functional the cell is held at r²SCAN's lattice, and the host's sites and the distances between them are r²SCAN's. At each charge r²SCAN relaxed many starts in the small cell (sites, bonds made or broken, spins and random moves), and the best of those in the main cell. HSE06 then relaxed the best few at the charges that might be stable, with further starts where a carrier might settle on one atom. PBE0, whose gap is wider, relaxed HSE06's lowest states again. Charged cells have Kumagai and Oba's correction (Phys. Rev. B 89, 195205), by our own code, with the static permittivity. Band edges are the perfect crystal's in the same functional, a hybrid's from a coarse mesh plus r²SCAN's change to a fine one, and they aren't shifted to the measured gap. As a check of the size, r²SCAN's lowest structures were relaxed again in the large cell. There is no spin–orbit coupling, dispersion term or vibrational energy. Each run's spin is collinear and fixed. Open shells with no net spin were tried only on dangling bonds in a covalent crystal, or where some moments had turned over by themselves. Holes on separate anions were mostly tried only with parallel spins, so their net spin is undecided.", "known_error": "Against 60 measured levels of pairs, most of them in Si and none a deep one in an oxide, this method's HSE06 missed by 0.09 eV on average and by at most 0.42, so close levels or spins may be in the wrong order, and 14 of the 60 came out metastable or at or beyond a band's edge. Against 18 measured binding energies HSE06 missed by 0.21 eV on average and by at most 0.74, nearly always binding too strongly. Other functionals' values weren't checked against measurements. Levels in wide-gap oxides and nitrides are probably less sure, since they move with the share of exact exchange. The large cell moved about 95% of r²SCAN's levels and bindings by 0.09 eV or less, though it tends to move a layered host's further. Searching 61 defects again, with three times the random moves, found a lower state in HSE06 for 5 of them, by 0.2 to 0.5 eV, and at 7 of 183 stable charges.", "definitions": "The two parts are nearest neighbours of their kinds of site, and an interstitial lies beside its partner or on an atom beside it. A binding energy is the separate parts' energy less the pair's, so it's positive where they attract. At a fixed charge the parts share it in the cheapest way that their counted states allow, which may leave a hole (h⁺) or an electron (e⁻) to the crystal. At a given Fermi level each has its own stable charge, and electrons come and go at that level. A neutral defect is the lowest of its neutral state and its charged ones with their carriers given to the crystal, at the band's edge or self-trapped. Each charge has the lowest sites, shape and spin that were found for it, so a level may join states on unlike sites. Levels are thermodynamic. Stable charges, structures and unlabelled values are HSE06's. A level at or just beyond an edge is of a localised state, and may lie inside the real gap, above all where HSE06's is too narrow. Another functional's values are for the same charges, from its own valence band, and may lie outside its own gap. They're left out where no such state was obtained in it, or its lowest isn't counted. A state isn't counted if a carrier has over 30% of its weight spread on the far half of the atoms, so shallow, hydrogen-like levels are missing, and such a donor or acceptor shows as charged across the gap. Nor is one in which the host breaks down at an extreme charge, by joining its anions with more holes than the parts bring or by further atoms leaving their sites, though most that have a milder charge's shape do count, as do most pairs with v_O at +2. Such states weren't searched in full. A state's energy is its cell's less the perfect cell's, with its electrons exchanged at the valence band's top and no reservoir for its atoms. Its nearest atoms are in Å from its middle. An atom's moment is the spin in its share of the cell, which can be a neighbour's dangling bond's. A small v is a vacancy.", "notes_with_values_in_HSE06_unless_they_name_another_method": ["Some of these results are doubtful; see the notes after them."], "band_gap_eV": {"HSE06": 8.11, "PBE0": 8.86, "r2SCAN": 7.14}, "binding_energies": {"at_fixed_charge": [{"reaction": "Cl_O(+1) + H_i(+1) + h⁺ → Cl_O–H_i(+3)", "binding_eV": {"HSE06": 0.67}}, {"reaction": "Cl_O(+1) + H_i(+1) → Cl_O–H_i(+2)", "binding_eV": {"HSE06": 0.29, "PBE0": 0.28, "r2SCAN": 0.23, "r2SCAN_in_the_large_cell": 0.24}}, {"reaction": "Cl_O(+1) + H_i(-1) → Cl_O–H_i(0)", "binding_eV": {"HSE06": 0.85, "PBE0": 0.85, "r2SCAN": 0.85, "r2SCAN_in_the_large_cell": 0.85}}], "by_fermi_level_in_HSE06": [{"fermi_level": "the valence band's top", "reaction": "Cl_O(+1) + H_i(+1) → Cl_O–H_i(+3) + e⁻", "binding_eV": {"HSE06": 0.67}}, {"fermi_level": "mid-gap", "reaction": "Cl_O(+1) + H_i(+1) → Cl_O–H_i(+2)", "binding_eV": {"HSE06": 0.29}}, {"fermi_level": "the conduction band's bottom", "reaction": "Cl_O(-1) + H_i(-1) → Cl_O–H_i(0) + 2 e⁻", "binding_eV": {"HSE06": 0.21}}], "between_neutral_defects_in_HSE06": {"binding_eV": {"HSE06": 4.04}, "with_their_carriers_in_the_crystal": ["Cl_O(+1)"]}}, "stable_charges_in_HSE06": [3, 2, 0], "charge_transition_levels": [{"transition": "(+3/+2)", "above_valence_band_eV": {"HSE06": 0.38, "r2SCAN": -0.25}, "below_conduction_band_in_HSE06_eV": 7.73}, {"transition": "(+2/0)", "above_valence_band_eV": {"HSE06": 5.21, "PBE0": 5.59, "r2SCAN": 4.33, "r2SCAN_in_the_large_cell": 4.33}, "below_conduction_band_in_HSE06_eV": 2.9}], "levels_of_metastable_charges_between": [{"transition": "(+2/+1)", "above_valence_band_eV": {"HSE06": 6.31, "r2SCAN": 5.29}, "below_conduction_band_in_HSE06_eV": 1.79}, {"transition": "(+1/0)", "above_valence_band_eV": {"HSE06": 4.1, "r2SCAN": 3.37}, "below_conduction_band_in_HSE06_eV": 4.01}], "levels_at_or_just_beyond_an_edge_in_HSE06": [{"transition": "(0/-2)", "above_valence_band_eV": {"HSE06": 8.2, "PBE0": 8.59, "r2SCAN": 7.52, "r2SCAN_in_the_large_cell": 7.52}, "below_conduction_band_in_HSE06_eV": -0.1, "below_conduction_band_in_PBE0_eV": 0.26}], "parts_alone": {"Cl_O": {"stable_charges_in_HSE06": [1, -1], "charge_transition_levels": [{"transition": "(+1/-1)", "above_valence_band_eV": {"HSE06": 7.79, "PBE0": 8.17, "r2SCAN": 7.09, "r2SCAN_in_the_large_cell": 7.08}, "below_conduction_band_in_HSE06_eV": 0.32}], "levels_of_metastable_charges_between": [{"transition": "(0/-1)", "above_valence_band_eV": {"HSE06": 7.27, "PBE0": 7.66, "r2SCAN": 6.64, "r2SCAN_in_the_large_cell": 6.63}, "below_conduction_band_in_HSE06_eV": 0.84}]}, "H_i": {"stable_charges_in_HSE06": [1, -1], "charge_transition_levels": [{"transition": "(+1/-1)", "above_valence_band_eV": {"HSE06": 5.49, "PBE0": 5.87, "r2SCAN": 4.64, "r2SCAN_in_the_large_cell": 4.64}, "below_conduction_band_in_HSE06_eV": 2.62}], "levels_of_metastable_charges_between": [{"transition": "(+1/0)", "above_valence_band_eV": {"HSE06": 6.06, "PBE0": 6.45, "r2SCAN": 5.1, "r2SCAN_in_the_large_cell": 5.1}, "below_conduction_band_in_HSE06_eV": 2.04}, {"transition": "(0/-1)", "above_valence_band_eV": {"HSE06": 4.91, "PBE0": 5.3, "r2SCAN": 4.18, "r2SCAN_in_the_large_cell": 4.17}, "below_conduction_band_in_HSE06_eV": 3.19}]}}, "states": [{"method": "HSE06", "charge": 3, "stable_for_fermi_levels_eV": [0.0, 0.38], "net_spin_μB": 1, "structure": "One Al lies between the sites, with 6 O at 1.81 to 2.07 Å. One H lies between the sites, with 1 O at 0.98 Å. One Cl lies on a 4-fold site of O, with 3 Al at 2.15 to 2.23 Å, 6 O at 2.60 to 2.74 Å and 1 H at 2.63 Å. A 6-fold site of Al is empty, 1.55 Å from the Al, 1.47 Å from the H and 1.82 Å from the Cl. Its largest moments, in μB, are 0.72 on O and 0.20 on O.", "energy_eV": {"HSE06": -532.133}, "of_which_Kumagai_Oba_correction_eV": 1.643, "nearest_atoms": ["Al -0.21 0.07 1.61", "H -0.08 -1.30 -0.54", "Cl 0.49 1.20 -1.14", "O 0.51 -1.39 -1.32", "O -1.06 -1.34 0.85", "O -1.00 1.59 1.01", "O 1.49 -0.07 0.98", "O -1.71 0.08 2.94", "O 0.61 1.31 2.98", "O 0.49 -1.33 2.97", "Al -0.31 3.00 -0.28", "Al 2.38 1.42 -2.22", "Al -0.26 -0.06 -2.82", "Al -0.23 -2.86 -2.19", "O -1.83 -0.05 -1.53", "Al 2.21 -1.35 -0.40", "O -1.85 -2.83 -1.27", "O 1.44 -2.59 0.90", "Al -0.21 0.02 4.12", "Al -2.61 -1.38 -0.41", "O -3.29 0.12 -3.39"]}, {"method": "HSE06", "charge": 2, "stable_for_fermi_levels_eV": [0.38, 5.21], "net_spin_μB": 0, "structure": "One Al lies between the sites, with 6 O at 1.81 to 2.10 Å. One H lies between the sites, with 1 O at 0.98 Å. One Cl lies on a 4-fold site of O, with 3 Al at 2.13 to 2.23 Å, 6 O at 2.64 to 2.72 Å and 1 H at 2.65 Å. A 6-fold site of Al is empty, 1.54 Å from the Al, 1.44 Å from the H and 1.86 Å from the Cl.", "energy_eV": {"HSE06": -531.752}, "of_which_Kumagai_Oba_correction_eV": 0.781, "nearest_atoms": ["Al -0.23 0.05 1.60", "H -0.10 -1.29 -0.55", "Cl 0.55 1.22 -1.12", "O 0.51 -1.41 -1.30", "O -1.07 -1.38 0.89", "O -1.00 1.58 1.01", "O 1.47 -0.10 0.99", "O -1.72 0.07 2.94", "O 0.60 1.29 2.98", "O 0.48 -1.35 2.99", "Al -0.33 2.98 -0.28", "Al 2.37 1.40 -2.23", "O -1.75 -0.05 -1.45", "Al -0.34 -0.08 -2.69", "Al -0.25 -2.87 -2.19", "Al 2.19 -1.37 -0.39", "O -1.86 -2.86 -1.27", "Al -2.57 -1.31 -0.49", "O 1.44 -2.61 0.91", "Al -0.22 0.00 4.12"], "next_state_found": {"method": "HSE06", "higher_by_eV": {"HSE06": 0.17}, "net_spin_μB": 0, "structure": "One Al lies between the sites, with 6 O at 1.80 to 2.05 Å. One H lies between the sites, with 1 O at 0.97 Å. One Cl lies on a 4-fold site of O, with 3 Al at 2.13 to 2.23 Å, 1 H at 2.24 Å and 6 O at 2.61 to 2.76 Å. A 6-fold site of Al is empty, 1.55 Å from the Al, 1.42 Å from the H and 1.91 Å from the Cl."}}, {"method": "HSE06", "charge": 1, "stable_for_fermi_levels_eV": null, "net_spin_μB": 1, "structure": "One H lies between the sites, with 2 Al at 1.83 to 1.93 Å and 6 O at 2.00 to 2.08 Å. One Cl lies on a 4-fold site of O, with 4 Al at 2.14 to 2.26 Å and 8 O at 2.66 to 2.76 Å. Those two atoms are 3.64 Å apart. Its largest moments, in μB, are 0.64 on H.", "energy_eV": {"HSE06": -525.44}, "of_which_Kumagai_Oba_correction_eV": 0.261}, {"method": "HSE06", "charge": 0, "stable_for_fermi_levels_eV": [5.21, 8.11], "net_spin_μB": 0, "structure": "One H lies between the sites, with 2 Al at 1.54 to 1.64 Å. One Cl lies on a 4-fold site of O, with 4 Al at 2.14 to 2.38 Å and 7 O at 2.63 to 2.76 Å. Those two atoms are 3.64 Å apart.", "energy_eV": {"HSE06": -521.341}, "of_which_Kumagai_Oba_correction_eV": 0, "nearest_atoms": ["H 0.37 -0.69 -1.64", "Cl -0.37 0.69 1.64", "Al 0.37 -0.74 -0.10", "Al 0.40 -0.68 -3.28", "O -0.61 -2.18 -2.68", "O -0.41 0.93 -2.68", "O 2.19 -0.78 -2.67", "Al -2.31 0.73 0.72", "Al 0.51 2.32 2.72", "O 1.36 0.80 -0.42", "O -1.45 -0.55 -0.46", "O 1.21 -2.29 -0.41", "Al 0.49 -0.78 3.10"], "next_state_found": {"method": "HSE06", "higher_by_eV": {"HSE06": 0.49}, "net_spin_μB": 0, "structure": "One Cl lies on a 4-fold site of O, with 4 Al at 2.16 to 2.28 Å and 8 O at 2.63 to 2.77 Å. One H lies between the sites, with 3 Al at 1.74 to 2.00 Å and 2 O at 2.00 to 2.03 Å. Those two atoms are 3.87 Å apart. Of the host's other atoms, these have drawn together: Al–Al from 3.50 to 2.81 Å."}}, {"method": "HSE06", "charge": -1, "stable_for_fermi_levels_eV": null, "net_spin_μB": 1, "structure": "One H lies between the sites, with 2 Al at 1.50 to 1.58 Å. One Cl lies on a 4-fold site of O, with 4 Al at 2.12 to 2.47 Å and 3 O at 2.68 to 2.73 Å. Those two atoms are 3.73 Å apart. Of the host's other atoms, these have drawn apart: Al–O from 1.97 to 2.69 Å and Al–O from 1.97 to 2.72 Å. Its largest moments, in μB, are 0.44 on Al and 0.10 on Cl.", "energy_eV": {"HSE06": -512.93}, "of_which_Kumagai_Oba_correction_eV": 0.065}, {"method": "HSE06", "charge": -2, "stable_for_fermi_levels_eV": null, "net_spin_μB": 0, "structure": "One Al lies between the sites, with 1 H at 1.51 Å and 3 O at 1.86 to 1.97 Å. One H lies between the sites, with 2 Al at 1.51 to 1.81 Å. One Cl lies on a 4-fold site of O, with 3 Al at 2.13 to 2.23 Å, 1 H at 2.21 Å and 4 O at 2.65 to 2.74 Å. A 6-fold site of Al is empty, 1.13 Å from the Al, 0.77 Å from the H and 1.93 Å from the Cl.", "energy_eV": {"HSE06": -504.934}, "of_which_Kumagai_Oba_correction_eV": 0.441}], "search": {"charges_tried": [-4, -3, -2, -1, 0, 1, 2, 3, 4], "r2SCAN_relaxations_in_the_small_cell": 578, "r2SCAN_relaxations_in_the_main_cell": 54, "HSE06_relaxations": 18}, "host_crystal": {"lattice": "relaxed in r²SCAN", "primitive_cell_Å": ["-4.7587 0.0000 0.0000", "2.3794 -4.1212 0.0000", "-2.3794 1.3737 4.3315"], "atoms_Å": ["Al -4.7587 0.0000 1.9243", "Al 0.0000 -2.7474 2.4072", "Al -2.3794 -1.3737 0.2415", "Al -2.3794 -1.3737 4.0901", "O -3.3008 0.0000 3.2487", "O -1.4579 -2.7474 1.0829", "O -3.1083 -2.8586 3.2487", "O -1.6504 0.1112 1.0829", "O -0.7289 -1.2626 3.2487", "O -4.0298 -1.4849 1.0829"], "static_permittivity_in_r2SCAN_xx_yy_zz": [9.3, 9.3, 11.3], "supercells": {"small": {"atoms": 80, "nearest_image_Å": 9.5}, "main": {"atoms": 190, "nearest_image_Å": 12.7, "matrix": [[-2, -3, -1], [0, 2, -1], [3, 0, -1]], "k_point": [0.23, -0.23, -0.25]}, "large": {"atoms": 380, "nearest_image_Å": 16.1}}}, "notes_on_the_results": {"notes_with_values_in_HSE06_unless_they_name_another_method": ["Cl_O–H_i(+3) wasn't searched in full, and its shape wasn't carried to further charges.", "Cl_O(-1) has more of the host's atoms off their sites than at +1, so its further carriers may be held by the rearranged host as much as by the defect."]}, "run_times": ["search of many r²SCAN relaxations, four at a time, in the small cell, 13 runs (80 to 81 atoms): 487 to 1,240 s each on 16 vCPUs (AMD EPYC).", "r²SCAN relaxation, in the main cell, 55 runs: 32 to 218 s each on 8 vCPUs (AMD EPYC, Intel Xeon).", "HSE06 band edges, in the primitive cell (10 atoms): 9 s on 32 vCPUs (AMD EPYC).", "r²SCAN band edges, in the primitive cell, 2 runs (10 atoms): 8 to 29 s each on 32 vCPUs (AMD EPYC).", "HSE06 relaxation, in the main cell, 19 runs: 5 to 14 s each on one H100.", "r²SCAN relaxation, in the large cell: 32 s on 32 vCPUs (AMD EPYC).", "r²SCAN relaxation, in the large cell, 3 runs: 6 to 7 s each on one H100.", "PBE0 relaxation, in the main cell, 4 runs: 5 to 6 s each on one H100.", "PBE0 band edges, in the primitive cell (10 atoms): 10 s on 32 vCPUs (AMD EPYC)."]}